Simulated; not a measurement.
{"formula": "BaMg6Ge2", "space_group": "P4/mmm", "property": "relaxed structure and formation energy", "method": {"name": "r²SCAN", "program": "dft", "known_error": "On alloys and other crystals with few anions or none in our tests, it missed measured formation enthalpies by 0.05 eV per atom and volumes by 1.5% on average. Its competing phases and elements may have used any of our builds. Put on one zero, their energies agreed within 0.13 meV per atom in nine of ten, but about one magnetic run in fifty ended in another state."}, "notes": ["A learned potential took the relaxation's first steps, and DFT finished it. No distortion of lower symmetry was looked for, except any that an order of spins or orbitals brings, so the crystal may be unstable against one.", "The hull is built from a list of measured and predicted phases of these elements, in the same method. Most of those were relaxed by a learned potential and then loosely by DFT, which in a few left the potential's cell as it was.", "The states at the Fermi level are averaged over about 0.1 eV.", "A label such as Mg1 counts that element's sites, in the structure's order.", "The formation energy is relative to bcc Ba, hcp Mg and diamond Ge.", "Our list of phases has no other structure of this formula, so none was compared."], "values": {"formation_energy_eV_per_atom": -0.296, "energy_above_hull_meV_per_atom": 42, "cohesive_energy_eV_per_atom": 2.52, "band_gap_eV": 0.0, "states_at_fermi_level_per_eV_per_atom": 0.25, "unenhanced_sommerfeld_coefficient_mJ_per_K2_per_mol_of_atoms": 0.6, "density_g_per_cm3": 3.3, "volume_Å3_per_atom": 23.95, "magnetic_order": "none", "dimensions_of_bonding": 3, "is_polar": false, "nearest_neighbours_Å": {"Ge–Ge": 2.75, "Mg–Ge": 2.77, "Mg–Mg": 3.18, "Ba–Ge": 3.52}, "neighbours": {"Ba": "8 Ge at 3.52 Å and 8 Mg at 3.72 Å", "Mg1": "12 Mg (8 at 3.18 and 4 at 3.24 Å) [cuboctahedron]", "Mg2": "12 Mg (8 at 3.18 and 4 at 3.24 Å) [cuboctahedron]", "Mg3": "2 Ge at 2.77 Å (111° apart), 8 Mg (4 at 3.18 and 4 at 3.24 Å) and 2 Ba at 3.72 Å", "Ge": "1 Ge at 2.75 Å, 4 Mg at 2.77 Å and 4 Ba at 3.52 Å"}, "lowest_mixture_of_other_formulas": [{"formula": "Ba5Mg19Ge12", "space_group": "P-62m", "share_of_atoms": 0.571, "formation_energy_eV_per_atom": -0.485, "structure_is_by_analogy": true}, {"formula": "Mg", "share_of_atoms": 0.333}, {"formula": "BaMgGe", "space_group": "P4/nmm", "share_of_atoms": 0.095, "formation_energy_eV_per_atom": -0.643, "structure_is_from": "the Materials Project"}], "energy_above_that_mixture_meV_per_atom": 42}, "structure": {"cell": {"a": 4.578, "c": 10.285}, "sites": [["Ba", "1a", 0, 0, 0], ["Mg", "1b", 0, 0, 0.5], ["Mg", "1d", 0.5, 0.5, 0.5], ["Mg", "4i", 0, 0.5, 0.2851], ["Ge", "2h", 0.5, 0.5, 0.1335]], "relaxed_in": "r²SCAN", "before_relaxation": {"source": "a calculated one from the Alexandria database", "space_group": "P4/mmm", "cell": {"a": 4.68, "c": 9.958}, "sites": [["Ba", "1a", 0, 0, 0], ["Mg", "1b", 0, 0, 0.5], ["Mg", "1d", 0.5, 0.5, 0.5], ["Mg", "4i", 0, 0.5, 0.2896], ["Ge", "2h", 0.5, 0.5, 0.1367]]}}, "notes_on_the_results": {"notes": ["The relaxed crystal is itself among the listed phases, one from Alexandria.", "No moments survive from a start with parallel spins."]}, "run_times": {"relaxation_and_ground_state": ["The learned potential PET-MAD, first guess at the structure, which DFT may not use (9 atoms): 14 s on 4 vCPUs (AMD EPYC).", "r²SCAN single point, 4 runs (9 atoms): from 8 s (144 k-points, light settings) to 16 s (144 k-points, spin-polarised, light settings) on 4 vCPUs (AMD EPYC), summing to 50 s.", "r²SCAN relaxation (9 atoms, 192 k-points, 5 steps): 17 s on 4 vCPUs (AMD EPYC).", "r²SCAN single point with band energies (9 atoms, 196 k-points, bands at 121 k-points): 7 s on 16 vCPUs (AMD EPYC).", "Together these used 7.3 vCPU-minutes."]}}